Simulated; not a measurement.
{"formula": "Sr2Mg2As3", "space_group": "C2/m", "property": "spin–orbit splittings at the band edges", "method": {"name": "r²SCAN with spin–orbit coupling", "program": "dft", "known_error": "In our tests on 11 semiconductors with no atom heavier than tellurium, r²SCAN's split-off energies were typically 5% under the measured ones (in Carrier and Wei, arXiv:cond-mat/0403409), while its gaps are usually too narrow, and its spin splittings have had only one test against measurement (Sakano et al., arXiv:1205.3005)."}, "notes": ["The bands, and so the gap, were made self-consistent with spin–orbit coupling, with no atom moved.", "The crystal has an inversion, which with time reversal keeps every level twofold, so no band's spins are split.", "Coordinates of k are in the reciprocal axes of the conventional cell."], "caution": "The crystal's structure or ground state is in some doubt; see the notes after the results.", "structure": {"cell": {"a": 16.411, "b": 4.413, "c": 12.309, "beta": 126.12}, "sites": [["Sr", "4i", 0.1134, 0, 0.4629], ["Sr", "4i", 0.2304, 0, 0.8311], ["Mg", "4i", 0.0878, 0, 0.156], ["Mg", "4i", 0.4595, 0, 0.1829], ["As", "4i", 0.1172, 0, 0.9654], ["As", "4i", 0.3463, 0, 0.6953], ["As", "4i", 0.4256, 0, 0.3782]], "relaxed_in": "r²SCAN+rVV10", "starting_structure": "a calculated one, made by putting other elements into a structure from the Materials Project or the Crystallography Open Database and relaxing it with the learned potential PET-OMat"}, "values": {"r²SCAN_gap_without_the_coupling_eV": 0.7, "r²SCAN_gap_with_the_coupling_eV": 0.7, "valence_top_at": "zone-boundary point k = (1, 0, 0)", "conduction_bottom_at": "zone-boundary point k = (1, 0, −0.5)", "valence_spin_splitting_meV": 0, "valence_spin_splitting_coefficient_α_eV_Å": 0, "conduction_spin_splitting_meV": 0, "conduction_spin_splitting_coefficient_α_eV_Å": 0}, "ground_state": {"method": "r²SCAN+rVV10", "program": "dft", "energy_above_hull_meV_per_atom": 26, "magnetic_order": "none"}, "notes_on_the_results": {"notes": ["Without the coupling, neither edge is a threefold level that lies clear of the other bands, so no split-off energy is given.", "The remaining notes are on the crystal's structure and ground state.", "At its size, the gap in r²SCAN+rVV10 is typically 20 to 40% too narrow, by our tests, and can be under half the real one."]}, "run_times": {"this_property": ["r²SCAN single point (14 atoms, 30 k-points): 12 s on 4 vCPUs (AMD EPYC).", "r²SCAN single point (14 atoms, 120 k-points): 9 s on 16 vCPUs (AMD EPYC).", "r²SCAN single point with band energies, 2 runs (14 atoms, 81 k-points): 18 s (bands at 65 k-points) and 25 s (bands at 139 k-points) on 16 vCPUs (AMD EPYC).", "r²SCAN single point with band energies (14 atoms, 81 k-points, bands at 11 k-points): 21 s on 4 vCPUs (AMD EPYC).", "r²SCAN+SOC single point with band energies (14 atoms, 48 k-points, with a search for the band edges over many further k-points): 24 s on 16 vCPUs (AMD EPYC).", "Together these used 22 vCPU-minutes."]}}